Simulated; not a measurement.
{"formula": "Sc3Cu6Ga5", "space_group": "Immm", "property": "Bader charges", "method": {"name": "r²SCAN, with Bader's analysis of the density", "program": "our DFT code", "known_error": "In our tests on over 100 crystals, our DFT code's and VASP's mean charges of an element differed by 0.01 e in the median, and by about 0.3 e at most, in perchlorates, where our DFT code's match a calculation with all the electrons."}, "notes": ["Sites are numbered by element in the order of the structure's list, and are given only where an element's atoms differ by 0.05 e or more.", "A Bader charge is not an oxidation state: in a salt it's usually smaller, and in an alloy it also counts how the atoms share the space.", "Our own script averages the atoms' charges, and gives any maximum of the density on a bond between two like atoms of a non-metal or metalloid to those atoms.", "Electrons between the atoms, as in an electride, count as an atom's unless the density has a maximum there."], "values": {"mean_charges_e": {"Sc": 1.57, "Cu": -0.48, "Ga": -0.37}, "charges_of_unlike_sites_e": {"Cu1": -0.34, "Cu2": -0.55, "Ga1": -0.07, "Ga2": -0.44}, "mean_basin_volumes_Å3": {"Sc": 11.5, "Cu": 15.0, "Ga": 17.4}}, "structure": {"cell": {"a": 4.153, "b": 8.609, "c": 11.832}, "sites": [["Sc", "2a", 0, 0, 0], ["Sc", "4i", 0, 0, 0.2961], ["Cu", "4h", 0, 0.1738, 0.5], ["Cu", "8l", 0, 0.2781, 0.1287], ["Ga", "2d", 0.5, 0, 0.5], ["Ga", "8l", 0, 0.3547, 0.3381]], "relaxed_in": "r²SCAN", "starting_structure": "a calculated one from the Alexandria database"}, "ground_state": {"method": "r²SCAN", "program": "our DFT code", "energy_above_hull_meV_per_atom": 3, "magnetic_order": "none"}, "run_times": {"this_property": ["Our DFT code, r²SCAN single point with Bader charges (14 atoms, 432 k-points): 21 s on 16 vCPUs (AMD EPYC)."]}}